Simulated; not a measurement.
{"formula": "Pd8Au2B", "space_group": "Imm2", "property": "electric field gradients and quadrupole couplings", "method": {"name": "r²SCAN", "program": "our DFT code", "known_error": "These runs use's own PAW data, which differ from the ground state's."}, "notes": ["The gradients are for atoms at rest. Vzz is the tensor's principal value of largest size. A coupling is the size of eQVzz/h, for the isotope's tabulated quadrupole moment Q (Stone, IAEA, INDC(NDS)-0833, 2021). A site's number counts its element's sites in the structure's order.", "Spin–orbit coupling is left out, which can move the gradients at and beside Au. In our tests it moved some heavy elements' by next to nothing, and Bi's in Bi₂Se₃ by over half."], "caution": "Some of these results are doubtful; see the notes after them.", "values": {"sites": {"Pd1": {"Vzz_1e21_V_per_m2": 5.14, "asymmetry": 0.33, "isotope": "105Pd", "quadrupole_coupling_size_MHz": 82.1, "highest_NQR_line_MHz": 24.1}, "Pd2": {"Vzz_1e21_V_per_m2": -1.41, "asymmetry": 0.89, "isotope": "105Pd", "quadrupole_coupling_size_MHz": 22.6, "highest_NQR_line_MHz": 6.07}, "Pd3": {"Vzz_1e21_V_per_m2": 3.2, "asymmetry": 0.08, "isotope": "105Pd", "quadrupole_coupling_size_MHz": 51.1, "highest_NQR_line_MHz": 15.3}, "Au": {"Vzz_1e21_V_per_m2": 1.5, "asymmetry": 0.34, "Vzz_axis": "along c", "isotope": "197Au", "quadrupole_coupling_size_MHz": 19.9, "highest_NQR_line_MHz": 10.1}, "B": {"Vzz_1e21_V_per_m2": -0.45, "asymmetry": 0.2, "isotope": "11B", "quadrupole_coupling_size_MHz": 0.44, "highest_NQR_line_MHz": 0.221}}}, "structure": {"cell": {"a": 5.508, "b": 12.652, "c": 4.706}, "sites": [["Pd", "4c", 0.2514, 0, 0], ["Pd", "4d", 0, 0.1905, 0.0009], ["Pd", "8e", 0.2498, 0.1126, 0.5044], ["Au", "4d", 0, 0.3084, 0.5018], ["B", "2a", 0, 0, 0.3386]], "relaxed_in": "r²SCAN", "starting_structure": "a calculated one from the Alexandria database"}, "ground_state": {"method": "r²SCAN", "program": "our DFT code", "energy_above_hull_meV_per_atom": 48, "magnetic_order": "none"}, "notes_on_the_results": {"notes": ["At Au, a coarser mesh of k-points changes the gradient by 16%.", "By Löwdin's projections in our DFT code, Au's d orbitals hold 9.71 electrons, and dxy + dx²−y² − (dxz + dyz)/2 − dz² is −0.02, with z along the axis of Vzz. These counts move charge from anions to cations, so they compare only between sites with like neighbours, and to about 0.03 electron. A positive imbalance makes Vzz more positive, but uneven p orbitals, which aren't counted, often outweigh it.", "The gradient at Pd1, Pd2 and Pd3 is what is left of large parts that cancel. In our repeats of gradients over 0.3 × 10²¹ V/m² that passed our other checks, our DFT code's and VASP's sizes differed by over a quarter at 3 of 36 sites of Pd.", "The gradient at Au is less sure than the known error says. Those of linear gold(I) were 11 to 38% too small, and those of square-planar gold(III) up to 1.9 mm/s off, most of all where the measured one is near zero.", "At Pd1, Pd2, Pd3 and B, a coarser mesh of k-points may change the gradient by up to a quarter, or by 0.04 × 10²¹ V/m² where it is small.", "Where the asymmetry is near 1, Vzz's sign and axis say little."]}, "run_times": {"this_property": ["Our DFT code, r²SCAN single point with electric field gradients (11 atoms, 1,125 k-points): 74 s on 4 vCPUs (Intel Xeon).", "Our DFT code, r²SCAN single point with electric field gradients on a coarser k-mesh as a check (11 atoms, 576 k-points): 95 s on 4 vCPUs (Intel Xeon).", "Our DFT code, r²SCAN single point (11 atoms, 576 k-points): 2.2 min on 4 vCPUs (Intel Xeon).", "Together these used 20 vCPU-minutes."]}}